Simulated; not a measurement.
{"formula": "WO3", "space_group": "P2_1/c", "property": "a dopant's or impurity's charge states, levels and formation energy", "of": {"defect": "Ba on W's site"}, "series": ["Guests on W's site in WO3 (P2_1/c)", "Ba on W's site in different crystals"], "results": {"r²SCAN": {"method": {"name": "r²SCAN supercell at one k-point, searched from several starting structures in PBEsol, corrected for its size, and set against HSE06's band edges, with the energies of the states that are stable or nearly so from a larger supercell of 160 atoms", "program": "VASP 6.6.1 for the supercells and the alignment of the band edges, and our DFT code for the host's permittivities, gap in HSE06 and competing phases, with our own scripts for the search, the relaxations and the size correction", "known_error": "As it's run here, against 16 measured levels of s and p elements on a site (12 in Si or Ge), this method was 0.09 eV off on average, or 7% of the gap (34% at worst), where guessing mid-gap is 31% off. That passed our mark. It gave no value for 2 more. The tests of the method as it's run here weren't blind: the calculation, and our rules for which values count, were refined after results on those cases had been seen, though nothing was fitted to them. Formation energies were checked only for 8 interstitial 3d metals in Si, and were 0.43 eV (16%) from measured ones on average, and mostly too low.", "formation_energies": "They are VASP's, all raised by 0.39 eV, which is our DFT code's difference from it on single points at a charge of 0, each with its own elements. That is because VASP's PAW files here are lighter. At a charge of −4 the shifted energy still lies about 0.12 eV below our DFT code's. The codes' difference can change with the guest's valence and bonds, so at another charge most of that shift may not apply."}, "values": {"host_band_gap_in_HSE06_eV": 3.1, "stable_charges": [0, -2, -4], "further_charges_may_be_stable": true, "transition_levels": [{"charges": "0/-2", "above_valence_band_eV": 1.73, "below_conduction_band_eV": 1.37}, {"charges": "-2/-4", "above_valence_band_eV": 2.22, "below_conduction_band_eV": 0.88}], "formation_energy_with_fermi_level_at_valence_band_top_eV": {"0": 7.49, "-1": 9.72, "-2": 10.95, "-3": 13.59, "-4": 15.39}, "formation_energy_with_fermi_level_in_mid_gap_eV": 7.49, "growth_for_these_energies": {"favours_the_defect": "most", "chemical_potentials_from_elements_at_0_K_eV": {"Ba": -6.87, "W": -5.96}, "in_equilibrium_with": ["O₂ gas at 1000 K and 1 bar", "solid BaWO₄ from the Materials Project"]}, "capture_of_a_carrier": {"charge_before": -4, "captures": "hole", "zero_phonon_line_eV": 1.81, "relaxation_energy_eV": null, "mean_phonon_energy_meV": null, "huang_rhys_factor": null, "classical_barrier_to_nonradiative_capture_eV": null, "emission_peak_if_radiative_eV": null, "emission_width_at_300_K_eV": null}}, "bader_charges": {"method": "Bader's partition of r²SCAN's density in our DFT code, on VASP's structures and spins, in units of e. They are usually much smaller than formal charges.", "by_the_cell's_charge": {"0": {"guest": 1.66, "atom_that_it_replaces": 3.18, "nearest_neighbours": [{"element": "O", "count": 6, "mean_charge": -0.77, "in_the_perfect_crystal": -1.06}]}, "−2": {"guest": 1.66, "atom_that_it_replaces": 3.18, "nearest_neighbours": [{"element": "O", "count": 6, "mean_charge": -0.93, "in_the_perfect_crystal": -1.06}]}, "−4": {"guest": 1.63, "atom_that_it_replaces": 3.18, "nearest_neighbours": [{"element": "O", "count": 6, "mean_charge": -1.02, "in_the_perfect_crystal": -1.06}]}}}, "second_code": {"method": "Our DFT code repeated the stable states in r²SCAN as single points on VASP's structures and spins, with its own PAW files and its own energies of the elements. It then searched each for a lower electronic state, with the spin free and the atoms held. The structures, the band edges, any change in a larger supercell and any hydrogen-like estimate are taken from the first calculation, so those aren't checked.", "levels_above_valence_band": {"(0/−2)": {"VASP_eV": 1.73, "dft_eV": 1.76, "difference_as_percent_of_the_gap": 1.0}, "(−2/−4)": {"VASP_eV": 2.22, "dft_eV": 2.25, "difference_as_percent_of_the_gap": 1.0}}, "formation_energy_from_the_elements_in_mid_gap": {"VASP_eV": 6.19, "dft_eV": 6.57, "difference_as_percent": 6.2}, "search_by_charge": {"0": "It found no state more than 0.05 eV lower.", "−2": "It found no state more than 0.05 eV lower.", "−4": "It found no state more than 0.05 eV lower."}}}, "HSE06": {"method": {"name": "HSE06 supercell at one k-point, with the atoms relaxed from where r²SCAN left them after a search in PBEsol, and corrected for its size, with r²SCAN's changes of energy in a larger supercell of 160 atoms", "program": "Our DFT code, after the semilocal runs in VASP 6.6.1, with our own scripts for the search, the relaxations and the size correction", "known_error": "As it's run here, against 18 measured levels of s and p elements on a site (13 in Si or Ge), this method was 0.08 eV off on average, or 9% of the gap (36% at worst), and mostly too high, where guessing mid-gap is 32% off. That passed our mark. The tests of the method as it's run here weren't blind: the calculation, and our rules for which values count, were refined after results on those cases had been seen, though nothing was fitted to them."}, "values": {"host_band_gap_eV": 3.17, "stable_charges": [0, -2, -4], "further_charges_may_be_stable": true, "transition_levels": [{"charges": "0/-2", "above_valence_band_eV": 1.8, "below_conduction_band_eV": 1.37}, {"charges": "-2/-4", "above_valence_band_eV": 2.29, "below_conduction_band_eV": 0.87}]}}, "DD-RSH-CAM": {"method": {"name": "DD-RSH-CAM supercell at one k-point, with the atoms relaxed from where r²SCAN left them after a search in PBEsol, and corrected for its size, with r²SCAN's changes of energy in a larger supercell of 160 atoms", "program": "Our DFT code, after the semilocal runs in VASP 6.6.1, with our own scripts for the search, the relaxations and the size correction", "known_error": "As it's run here, against 16 measured levels of s and p elements on a site (13 in Si or Ge), this method was 0.10 eV off on average, or 10% of the gap (42% at worst), and mostly too high, where guessing mid-gap is 31% off. That passed our mark. It gave no value for 2 more. The tests of the method as it's run here weren't blind: the calculation, and our rules for which values count, were refined after results on those cases had been seen, though nothing was fitted to them."}, "values": {"host_band_gap_eV": 3.86, "stable_charges": [0, -2, -4], "further_charges_may_be_stable": true, "transition_levels": [{"charges": "0/-2", "above_valence_band_eV": 2.34, "below_conduction_band_eV": 1.52}, {"charges": "-2/-4", "above_valence_band_eV": 2.86, "below_conduction_band_eV": 1.0}]}}}, "formation_energy_from_the_elements_in_mid_gap": {"about": "The guest comes from its element at 0 K, and any atom that it replaces returns to its own, so no compound limits their chemical potentials. The Fermi level is in the middle of HSE06's gap, and each method has its own lowest charge there. The elements have r²SCAN's structures and magnetic orders in each method, but for weak moments and moves worth under 0.05 eV, and any change that r²SCAN found in a larger supercell is added in each. Unless it's noted otherwise, the r²SCAN and rev-vdW-DF2 values are VASP's, shifted by our DFT code's difference from it on single points in r²SCAN. The HSE06 value comes from the same code and supercells as its levels, with no dispersion forces. The rev-vdW-DF2 value comes from single points in VASP on r²SCAN's structures and spins, at each charge within 0.5 eV of the lowest in r²SCAN. HSE06's and rev-vdW-DF2's formation energies haven't been checked against measurements. HSE06's value rests on elemental W, and a hybrid is poorly suited to a metal with partly filled d bands. The shift of VASP's values is 0.39 eV upwards.", "r²SCAN": {"program": "VASP, shifted towards our DFT code", "charge": 0, "energy_eV": 6.57}, "HSE06": {"program": "our DFT code", "charge": 0, "energy_eV": 6.47, "by_charge_with_fermi_level_at_valence_band_top_eV": {"0": 6.47, "−2": 10.06, "−4": 14.65}}, "rev-vdW-DF2": {"program": "VASP, shifted towards our DFT code", "charge": 0, "energy_eV": 6.07}, "agreement": {"on_the_sign": "they agree", "spread_eV": 0.5, "spread_as_percent_of_the_mean_size": 8}}, "explaining_quantities": {"about": "These are for the first supercell, and the charges that came out stable, except those whose energy is only an estimate. Each functional relaxes from the last one's structure, and stops once it's predicted to gain under 8 meV more (16 in r²SCAN, after its first step), so distances may be a few hundredths of an Å off its own minimum, or still the last one's. One k-point can split bonds that should be equal, by as much as 6% for a soft centre in a narrow gap, and so a splitting of that size doesn't show a real distortion. A guest's move off its site may be false too. Orbitals are Kohn–Sham ones at the supercell's one k-point, which misses the band edges, and count from that functional's own valence-band top with no correction for the cell's charge, so they aren't transition levels. The nearest atoms needn't all be bonded.", "host_band_edges_on_r²SCAN's_structure_with_the_mean_potentials_aligned": {"r²SCAN": {"valence_band_top_eV": 0.0, "conduction_band_bottom_eV": 2.1}, "HSE06": {"valence_band_top_eV": -0.67, "conduction_band_bottom_eV": 2.43}}, "host_static_permittivity_in_r²SCAN_principal_values": [10.3, 37.6, 60.6], "r²SCAN": {"moments_and_shares": "within VASP's atomic spheres", "nearest_atoms_of_the_replaced_atom_Å": {"O": [1.76, 1.81, 1.82, 1.99, 2.02, 2.18]}, "by_charge": {"0": {"nearest_atoms_Å": {"O": [2.44, 2.49, 2.5, 2.65, 2.67, 2.82]}, "guest_off_its_site_Å": 1.0, "largest_move_of_a_host_atom_Å": 2.18, "the_cell's_moment_μB": 0, "highest_filled_orbital": {"eV": 0.17, "percent_on_the_guest": 0}, "lowest_empty_orbital": {"eV": 2.19, "percent_on_the_guest": 0}}, "-2": {"nearest_atoms_Å": {"O": [2.45, 2.47, 2.47, 2.53, 2.89]}, "guest_off_its_site_Å": 0.64, "largest_move_of_a_host_atom_Å": 1.53, "the_cell's_moment_μB": 0, "highest_filled_orbital": {"eV": 0.17, "percent_on_the_guest": 0}, "lowest_empty_orbital": {"eV": 1.98, "percent_on_the_guest": 0}}, "-4": {"nearest_atoms_Å": {"O": [2.36, 2.4, 2.47, 2.53, 2.67]}, "guest_off_its_site_Å": 0.53, "largest_move_of_a_host_atom_Å": 0.89, "the_cell's_moment_μB": 0, "highest_filled_orbital": {"eV": 0.13, "percent_on_the_guest": 4}, "lowest_empty_orbital": {"eV": 2.32, "percent_on_the_guest": 0}}}}, "HSE06": {"moments_and_shares": "Hirshfeld's and Voronoi's, in our DFT code", "nearest_atoms_of_the_replaced_atom_Å": {"O": [1.74, 1.8, 1.81, 1.98, 2.01, 2.18]}, "by_charge": {"0": {"nearest_atoms_Å": {"O": [2.46, 2.47, 2.62, 2.67, 2.84]}, "guest_off_its_site_Å": 0.98, "largest_move_of_a_host_atom_Å": 2.14, "the_cell's_moment_μB": 0, "highest_filled_orbital": {"eV": 0.17, "percent_on_the_guest": 1}, "lowest_empty_orbital": {"eV": 3.21, "percent_on_the_guest": 0}}, "-2": {"nearest_atoms_Å": {"O": [2.44, 2.45, 2.46, 2.52, 2.87]}, "guest_off_its_site_Å": 0.63, "largest_move_of_a_host_atom_Å": 1.53, "the_cell's_moment_μB": 0, "highest_filled_orbital": {"eV": 0.13, "percent_on_the_guest": 0}, "lowest_empty_orbital": {"eV": 3.01, "percent_on_the_guest": 0}}, "-4": {"nearest_atoms_Å": {"O": [2.35, 2.39, 2.4, 2.45, 2.52, 2.67]}, "guest_off_its_site_Å": 0.52, "largest_move_of_a_host_atom_Å": 0.93, "the_cell's_moment_μB": 0, "highest_filled_orbital": {"eV": 0.04, "percent_on_the_guest": 4}, "lowest_empty_orbital": {"eV": 3.36, "percent_on_the_guest": 0}}}}, "DD-RSH-CAM": {"moments_and_shares": "Hirshfeld's and Voronoi's, in our DFT code", "nearest_atoms_of_the_replaced_atom_Å": {"O": [1.73, 1.79, 1.8, 1.97, 1.99]}, "by_charge": {"0": {"nearest_atoms_Å": {"O": [2.44, 2.46, 2.62, 2.67, 2.87]}, "guest_off_its_site_Å": 0.95, "largest_move_of_a_host_atom_Å": 2.09, "the_cell's_moment_μB": 0, "highest_filled_orbital": {"eV": 0.09, "percent_on_the_guest": 0}, "lowest_empty_orbital": {"eV": 3.94, "percent_on_the_guest": 0}}, "-2": {"nearest_atoms_Å": {"O": [2.39, 2.45, 2.45, 2.51, 2.87]}, "guest_off_its_site_Å": 0.65, "largest_move_of_a_host_atom_Å": 1.57, "the_cell's_moment_μB": 0, "highest_filled_orbital": {"eV": 0.05, "percent_on_the_guest": 0}, "lowest_empty_orbital": {"eV": 3.71, "percent_on_the_guest": 0}}, "-4": {"nearest_atoms_Å": {"O": [2.35, 2.39, 2.43, 2.5, 2.67]}, "guest_off_its_site_Å": 0.49, "largest_move_of_a_host_atom_Å": 0.95, "the_cell's_moment_μB": 0, "highest_filled_orbital": {"eV": -0.11, "percent_on_the_guest": 4}, "lowest_empty_orbital": {"eV": 4.12, "percent_on_the_guest": 0}}}}}, "structure": {"host": {"relaxed_in": "r²SCAN", "relaxed_by": "our DFT code", "cell": {"a": 5.285, "b": 5.195, "c": 7.74, "beta": 91.36}, "sites": [["W", "4e", 0.2458, 0.2352, 0.2141], ["O", "4e", 0.0393, 0.5369, 0.2825], ["O", "4e", 0.2482, 0.1853, 0.494], ["O", "4e", 0.469, 0.5314, 0.7175]], "starting_structure": "a calculated one from the Materials Project"}, "defect_in_r²SCAN": {"supercell_vectors_Å": [[0.0, -10.39, 0.0], [10.571, 0.0, 0.012], [5.093, -5.195, 7.743]], "the_16_nearest_atoms_from_the_guest_by_charge_Å": {"0": [["O", -1.07, 1.23, 1.81], ["O", -1.61, -1.72, 0.8], ["O", 1.89, 0.68, 1.49], ["O", 1.54, -2.16, 0.03], ["O", 2.13, -1.31, -0.95], ["O", -2.12, 1.61, -0.94], ["O", 0.31, -1.18, 2.92], ["O", 1.34, 0.7, -2.84], ["O", -0.8, -1.98, -2.42], ["W", 0.2, -0.61, -3.32], ["O", 1.76, -1.82, -2.31], ["O", 2.89, 1.7, -0.85], ["O", 1.31, 3.18, 0.8], ["O", -1.26, 0.44, -3.3], ["W", -2.55, 2.06, 1.44], ["O", -3.57, 0.55, 1.13]], "-2": [["O", -1.82, -1.55, 0.35], ["O", -1.16, 1.55, 1.51], ["O", 1.23, -2.1, 0.39], ["O", 1.89, 0.84, 1.35], ["O", 0.58, 1.07, -2.22], ["O", -0.03, -0.81, 2.77], ["O", -2.31, 1.94, -1.13], ["O", -0.96, -1.77, -2.66], ["O", 1.56, -1.35, -2.66], ["W", -0.07, -0.35, -3.48], ["O", 1.17, 3.27, 0.56], ["O", 2.85, 1.9, -1.09], ["W", -2.7, 2.3, 1.15], ["W", 2.88, 2.26, 1.16], ["O", -3.67, 0.76, 0.9], ["O", -1.53, 0.69, -3.56]], "-4": [["O", -0.4, 0.68, -2.23], ["O", 1.73, 0.98, 1.35], ["O", 0.77, -2.28, -0.15], ["O", -1.57, 1.53, 1.12], ["O", -2.15, -1.33, -0.07], ["O", -0.41, -0.79, 2.51], ["O", 2.11, 1.91, -1.54], ["O", 0.67, 3.3, 0.28], ["O", 3.24, -1.23, 0.38], ["W", 2.26, 2.59, 0.88], ["O", 1.27, -1.3, -3.08], ["W", -0.23, -0.4, -3.62], ["O", -2.72, 2.01, -1.52], ["W", 2.17, -2.95, 0.69], ["O", -1.41, -1.71, -3.09], ["W", -3.09, 2.3, 0.77]]}}}, "notes": {"on all the methods": ["Charges from 0 to −4 were calculated, in a supercell of 64 atoms whose images lie 10.4 Å apart. There, at one mean-value k-point, away from Γ, VASP relaxed 107 defect structures with PBEsol, and then, with r²SCAN, the best at each charge that the defect held. A relaxation stops, often at its first step in the second functional, once it is predicted to gain under 4 meV more in the first or 8 meV in the second (16 after its first step), and that gain is counted. One that runs out of steps may have up to 50 meV left. The size correction (after Kumagai and Oba) uses a static permittivity of 10 to 61 by axis. Of the structures in PBEsol, 52 began from random distortions, at charges of 0, −1, −2, −3 and −4, and three of these came to no usable end. Where PBEsol left other forms near the best there, the lowest few were relaxed in r²SCAN too. That stage, with its finds carried to nearby charges, lowered the first supercell's own state by 0.23 eV at −4. Since the first supercell's size can decide between close structures, three more of them, at charges of 0 and −4, were relaxed in r²SCAN in a larger one too. No clearly lower state came of that.", "At a charge of 0 and −2 at least one starting structure didn't settle, or moved atoms too far out for this cell, and is left out. No run was made at a positive charge, since the search stops where PBEsol shows no level of the defect's own for more holes, so such a state isn't ruled out.", "This Ba has no valence electron left to give once the defect's charge is −4, so at −2 and 0 the further holes are on the host's atoms.", "Only the nearest neighbours are listed, so longer bonds may be left out.", "Every value leaves out spin–orbit coupling, which in r²SCAN narrows the host's gap by 0.05 eV (2%).", "The host was relaxed with its symmetry kept. On a coarser k-mesh that both codes took, VASP's gap with the supercell's PAW files differs from our DFT code's in HSE06 by −0.182 eV (−5.9%), and in DD-RSH-CAM by −0.275 eV (−7.0%). The conduction-band bottom is set by our DFT code's gap, so depths below it from VASP's cells would change by as much against VASP's own.", "DD-RSH-CAM's share of exact exchange comes from the electronic permittivity in r²SCAN, and wasn't made self-consistent. Fitted to the screening in the random-phase approximation on r²SCAN's bands, its inverse range is 1.33 Å⁻¹.", "The search can still miss a lower structure. In 91 settled defects of a random sample, twelve further random starting structures at each charge that they held lowered the least energy at some Fermi level by over 0.1 eV in 11, in r²SCAN's first supercell. The median of those falls was 0.4 eV (17% of the gap), and the largest 1.9 eV. Counting unstable charges too, 27 of 424 states fell by over 0.1 eV. This record's values include no such further random structures.", "At a charge of −4, the stage with random starts replaced the search's earlier state, for a gain of under 0.5 eV. That earlier state may not have gone on to any larger supercell or hybrid, where it could be the lower. ", "To scale any error here, 0.1 eV is 3.2% of this crystal's gap in HSE06. The tests and other runs of ours that the methods' notes cite mostly used earlier builds of the programs."], "on r²SCAN": ["Aligned by the mean electrostatic potential, HSE06's valence-band top lies 0.67 eV below r²SCAN's, and its conduction-band bottom 0.33 eV above r²SCAN's, whose gap is 2.10 eV with the supercell's settings. Unless it is said below, a deep level stays put while those edges move, so its depth changes by that edge's shift.", "With r²SCAN, VASP also relaxed the states that are stable or nearly so in a larger supercell, of 160 atoms whose images lie 13.9 Å apart, and corrected them likewise. That changed their energies by +0.07 eV at 0, −0.02 eV at −1, −0.18 eV at −2, −0.04 eV at −3 and +0.13 eV at −4. The results include those changes, while the structures and the relaxation that follows a capture are the first cell's. Any other charge takes the change of the nearest one that was repeated. Counting from the valence-band top, the first cell alone gave (0/−2) at 1.86 eV; (−2/−4) at 2.06 eV. A still larger cell might move (0/−2) and (−2/−4) by up to as much again, either way.", "The level (0/−2) takes more than one electron at once (negative U), and there the charge −1 lies 0.51 eV higher. The level (−2/−4) takes more than one electron at once (negative U), and there the charge −3 lies 0.41 eV higher.", "At a charge of −4, it has 6 O at 2.36 to 2.67 Å, where W had 6 O at 1.75 to 2.18 Å, and lies 0.5 Å off the site, and 3 O atoms have moved 0.7 to 0.9 Å away from the defect's site. At a charge of 0, it has 6 O at 2.44 to 2.82 Å, where W had 5 O at 1.75 to 2.00 Å, and lies 1.0 Å off the site, and one O atom has moved 2.2 Å off its site, and two O have formed a bond of 1.42 Å.", "At a charge of −4 the defect can capture a hole from the valence-band top, which frees 1.81 eV. The atoms then move, by 15.7 amu^½ Å in mass-weighted distance. Any error in HSE06's gap passes into these energies. This capture is at the level (−3/−4), 1.81 eV above the valence-band top and 1.30 eV below the conduction-band bottom. That isn't among the levels above, since the state at a charge of −3 misses being stable by 0.41 eV where it comes nearest. In that state, with one unpaired electron and 86% of the atoms' spin on two O, it has 6 O at 2.43 to 2.83 Å, where W had 6 O at 1.75 to 2.18 Å, and lies 0.5 Å off the site, and one O atom has moved 1.3 Å away from the defect's site. With the atoms held, the captured hole's level lies near its band as the supercell's own run has that, which needn't be at the edge from which these energies count. So it may be mixed with that band's states, which would weaken the forces, and the relaxation energy, the phonons' energy, the Huang–Rhys factor, the barrier and any emission aren't settled. The hole is taken from its band's edge, though by this method it first traps itself in this crystal, by 0.39 eV, which would lower the zero-phonon line by as much. In our tests of an earlier version of this method in GaN, emission peaks were 0.15 to 0.9 eV too low, or 4 to 26% of its gap.", "O₂ is taken as no richer than at 1000 K and 1 bar, and all else is at 0 K.", "The supercell's shape and volume were held, and the strain around this Ba reaches its images, so the formation energies may be too high or too low.", "In such a compound of W, HSE06's gap may be too wide as well as too narrow, and the levels' depths err with it. The edges' error also passes into the formation energies of charged states, and of those with a shallow or localised carrier.", "The chemical potentials rest on energies at 0 K in r²SCAN, by our DFT code, of the elements, the host and any competing phases, each relaxed within its symmetry and searched for lower magnetic states in small cells. Those phases were picked from lists of known and predicted crystals by earlier calculations and learned potentials' estimates, so one may have been missed. Unmeasured cells that seem to be only the host with a little of the guest weren't counted.", "Between the charges 0 and −2 this Ba's Bader charge changes by only 0.01 e, so the carriers that make that difference probably lie mostly on the host's atoms.", "Between the charges −2 and −4 this Ba's Bader charge changes by only 0.03 e, so the carriers that make that difference probably lie mostly on the host's atoms."], "on HSE06": ["Our DFT code then relaxed the perfect cell and six of the defect's structures in HSE06, on the same lattice. The perfect cell's atoms moved by up to 0.07 Å, which gained 0.30 eV, and the defect's structures were given the same moves beforehand. The valence-band top and the gap of 3.17 eV are HSE06's by our DFT code for the crystal's own cell, whose atoms were relaxed likewise, but on a k-mesh and with its symmetry kept. That widened the gap by 0.06 eV.", "At each structure's end our DFT code searched for a lower electronic state, with the net spin free. The atoms were held in that search, so it can miss a state that is lower only once they have moved. For the states that count it found none more than 0.03 eV lower.", "With r²SCAN, VASP also relaxed the states that are stable or nearly so in a larger supercell, of 160 atoms whose images lie 13.9 Å apart, and corrected them likewise. That changed their energies by +0.07 eV at 0, −0.02 eV at −1, −0.18 eV at −2, −0.04 eV at −3 and +0.13 eV at −4. HSE06 wasn't run in that cell, and its energies at those charges are given the same changes. A still larger cell might move a level by up to as much again, either way. Any other charge takes the change of the nearest one that was repeated.", "As the Fermi level rises through the gap, the defect's charge goes from 0 to −2, then −4. (0/−2) lies 1.80 eV above the valence-band top and 1.37 eV below the conduction-band bottom. It takes more than one electron at once (negative U), and there the charge −1 lies 0.62 eV higher. (−2/−4) lies 2.29 eV above the valence-band top and 0.87 eV below the conduction-band bottom. It takes more than one electron at once (negative U), and there the charge −3 lies 0.56 eV higher. No positive state was found to be stable in the gap.", "Counting from the valence-band top, the study from r²SCAN's energies, in HSE06's gap of 3.10 eV on r²SCAN's structure, has (0/−2) at 1.73 eV; (−2/−4) at 2.22 eV.", "At a charge of −4, it has 6 O at 2.35 to 2.67 Å, where W had 6 O at 1.74 to 2.18 Å, and lies 0.5 Å off the site, and 3 O atoms have moved 0.7 to 0.9 Å away from the defect's site.", "The defect's own relaxation in HSE06 gained 0.19 eV at 0, 0.10 eV at −1, 0.07 eV at −2, 0.08 eV at −3 and 0.12 eV at −4.", "In such a compound of W, HSE06's gap may be too wide as well as too narrow, and the levels' depths err with it."], "on DD-RSH-CAM": ["Our DFT code then relaxed the perfect cell and six of the defect's structures in DD-RSH-CAM, on the same lattice. The perfect cell's atoms moved by up to 0.16 Å, which gained 1.24 eV, and the defect's structures were given the same moves beforehand. The valence-band top and the gap of 3.86 eV are DD-RSH-CAM's by our DFT code for the crystal's own cell, whose atoms were relaxed likewise, but on a k-mesh and with its symmetry kept. That narrowed the gap by 0.04 eV. DD-RSH-CAM's share of exact exchange falls from 100% at short range to 19% at long range, which is the inverse of the crystal's electronic permittivity, and is half way between at 0.4 Å. Where a band edge is made of d levels whose shell isn't full, DD-RSH-CAM's gap can be far too wide: by 1 to 3 eV in the monoxides from MnO to NiO (Liu et al., 2020, J. Phys.: Condens. Matter 32, 015502). In our tests it is 0.7 eV too wide in TiO₂, whose shell is empty, and in LiCoO₂, whose cobalt has no moment, it is 6.5 eV where HSE06 gives 4.2.", "At each structure's end our DFT code searched for a lower electronic state, with the net spin free. The atoms were held in that search, so it can miss a state that is lower only once they have moved. For the states that count it found none more than 0.03 eV lower.", "With r²SCAN, VASP also relaxed the states that are stable or nearly so in a larger supercell, of 160 atoms whose images lie 13.9 Å apart, and corrected them likewise. That changed their energies by +0.07 eV at 0, −0.02 eV at −1, −0.18 eV at −2, −0.04 eV at −3 and +0.13 eV at −4. DD-RSH-CAM wasn't run in that cell, and its energies at those charges are given the same changes. A still larger cell might move a level by up to as much again, either way. Any other charge takes the change of the nearest one that was repeated.", "As the Fermi level rises through the gap, the defect's charge goes from 0 to −2, then −4. (0/−2) lies 2.34 eV above the valence-band top and 1.52 eV below the conduction-band bottom. It takes more than one electron at once (negative U), and there the charge −1 lies 0.52 eV higher. (−2/−4) lies 2.86 eV above the valence-band top and 1.00 eV below the conduction-band bottom. It takes more than one electron at once (negative U), and there the charge −3 lies 0.53 eV higher. No positive state was found to be stable in the gap.", "Counting from the valence-band top, the study from r²SCAN's energies, in HSE06's gap of 3.1 eV, has (0/−2) at 1.73 eV; (−2/−4) at 2.22 eV. That puts (0/−2) 1.37 eV and (−2/−4) 0.88 eV below HSE06's conduction-band bottom.", "At a charge of −4, it has 6 O at 2.35 to 2.67 Å, where W had 6 O at 1.72 to 2.18 Å, and lies 0.5 Å off the site, and 3 O atoms have moved 0.8 to 0.9 Å away from the defect's site. At a charge of −2, it has 6 O at 2.39 to 2.87 Å, where W had 6 O at 1.72 to 2.18 Å, and lies 0.7 Å off the site, and one O atom has moved 1.6 Å away from the defect's site, and two O have formed a bond of 1.43 Å.", "The defect's own relaxation in DD-RSH-CAM gained 0.78 eV at 0, 0.43 eV at −1, 0.31 eV at −2, 0.41 eV at −3 and 0.63 eV at −4."]}, "run_times": ["HSE06 single point, with a search for lower states, in our DFT code (64 atoms): 390 s on 8 vCPUs (AMD EPYC).", "HSE06 relaxation, with a search for lower states, in our DFT code, 7 runs (64 atoms): 168 to 2,319 s each on 8 vCPUs (AMD EPYC, Intel Xeon).", "HSE06 band edges of the host in our DFT code (16 atoms): 20 s on 16 vCPUs (AMD EPYC).", "HSE06 relaxation of the host's own cell in our DFT code (16 atoms): 77 s on 8 vCPUs (AMD EPYC).", "HSE06 band edges of the host in our DFT code (16 atoms): 58 s on 8 vCPUs (Intel Xeon).", "DD-RSH-CAM single point, with a search for lower states, in our DFT code (64 atoms): 540 s on 8 vCPUs (AMD EPYC).", "DD-RSH-CAM relaxation, with a search for lower states, in our DFT code, 8 runs (64 atoms): 377 to 3,241 s each on 8 vCPUs (AMD EPYC, Intel Xeon).", "DD-RSH-CAM band edges of the host in our DFT code (16 atoms): 30 s on 16 vCPUs (AMD EPYC).", "DD-RSH-CAM relaxation of the host's own cell in our DFT code (16 atoms): 395 s on 8 vCPUs (Intel Xeon).", "DD-RSH-CAM band edges of the host in our DFT code (16 atoms): 154 s on 8 vCPUs (Intel Xeon).", "HSE06 single point of a reference in our DFT code, 2 runs (1 atoms): 19 s each on 8 vCPUs (AMD EPYC).", "r²SCAN single point, with a search for lower states, in our DFT code, 4 runs (64 atoms): 43 to 95 s each on 8 vCPUs (AMD EPYC, Intel Xeon).", "r²SCAN single point of a reference in our DFT code, 2 runs (1 atoms): 2 to 4 s each on 8 vCPUs (AMD EPYC)."]}